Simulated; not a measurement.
{"formula": "Sr4AlRuO8", "space_group": "Cmmm", "property": "electronic permittivity and Born charges", "method": {"name": "HSE06 perturbation theory, with the ions held, on the structure from r²SCAN, in its magnetic order and averaged over that order's domains", "program": "dft", "known_error": "In our tests of HSE06 on 15 magnetic insulators, beside four in which it gave no value or didn't finish, the electronic permittivity was typically 6% from the measured one, and no crystal's mean error was much over 10%, except in two compounds of Eu, whose values were 20 and 51% too high, but no tested crystal had a moment on a 4d or 5d metal."}, "notes": ["The indices and the reflectance, at normal incidence, hold well below the gap and above the vibrations, and the polarisability is by Clausius and Mossotti's relation. A single permittivity is a mean over directions, and the single index and the reflectance follow from the mean electronic permittivity. The principal indices are listed lowest first, and the birefringence is their spread.", "Tensors have x along a and y in the plane of a and b, and a Born tensor is that of the atom at its site's listed position, with a row for each direction of the field. An element's sites are numbered in the structure's order.", "The structure's stability wasn't tested in HSE06.", "The remaining notes are on the crystal's structure and ground state.", "r²SCAN can choose the wrong magnetic order, or give one to a crystal that really has none."], "caution": "Some of these results are doubtful; see the notes after them.", "structure": {"cell": {"a": 5.434, "b": 12.527, "c": 5.431}, "sites": [["Sr", "4i", 0, 0.3528, 0], ["Sr", "4j", 0, 0.1435, 0.5], ["Al", "2a", 0, 0, 0], ["Ru", "2c", 0.5, 0, 0.5], ["O", "4i", 0, 0.1541, 0], ["O", "4j", 0, 0.3408, 0.5], ["O", "8o", 0.2486, 0, 0.249]], "relaxed_in": "r²SCAN", "starting_structure": "a calculated one, made by putting other elements into a structure from the Materials Project or the Crystallography Open Database and relaxing it with the learned potential PET-OMat"}, "values": {"electronic_permittivity": 4.4, "refractive_index": 2.1, "principal_refractive_indices": [2.035, 2.124, 2.132], "birefringence": 0.097, "reflectance_below_the_gap": 0.126, "electronic_polarisability_Å3_per_formula_unit": 23.4, "electronic_permittivity_tensor": [[4.54, 0, 0], [0, 4.14, 0], [0, 0, 4.51]], "born_charges_e": [{"site": "Sr1", "mean": 2.43, "tensor": [[2.07, 0, 0], [0, 2.55, 0], [0, 0, 2.67]]}, {"site": "Sr2", "mean": 2.54, "tensor": [[2.75, 0, 0], [0, 2.79, 0], [0, 0, 2.09]]}, {"site": "Al", "mean": 4.15, "tensor": [[4.81, 0, 0], [0, 2.79, 0], [0, 0, 4.84]]}, {"site": "Ru", "mean": 5.59, "tensor": [[5.94, 0, 0], [0, 5.04, 0], [0, 0, 5.81]]}, {"site": "O1", "mean": -2.55, "tensor": [[-2.54, 0, 0], [0, -2.61, 0], [0, 0, -2.51]]}, {"site": "O2", "mean": -2.4, "tensor": [[-1.69, 0, 0], [0, -3.79, 0], [0, 0, -1.71]]}, {"site": "O3", "mean": -2.45, "tensor": [[-2.98, 0, -1.16], [0, -1.43, 0], [-1.17, 0, -2.93]]}]}, "ground_state": {"method": "r²SCAN", "program": "dft", "energy_above_hull_meV_per_atom": 0, "magnetic_order": "antiferromagnetic"}, "notes_on_the_results": {"notes": ["Where the gap without exact exchange is narrow or closed, as it is here, HSE06's electronic permittivity can be far off.", "The remaining notes are on the crystal's structure and ground state.", "Without a U, the gap in r²SCAN of a compound with moments on an open d shell can be several times too narrow.", "The ground state leaves out spin–orbit coupling, which is strong on Ru, and can change or remove the moments, and with them the order and any gap."]}, "run_times": {"this_property": ["HSE06 single point (28 atoms, 24 k-points, spin-polarised): 43 s on 16 vCPUs (AMD EPYC).", "HSE06 DFPT permittivity and Born charges with their ground state (28 atoms, 24 k-points, further k-points of its own for the field's response, spin-polarised): 6.7 min on 32 vCPUs (AMD EPYC).", "Together these used 3.8 vCPU-hours."]}}